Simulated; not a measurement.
{"material": "amorphous Zr₄₀Bi₃₄Te₂₆ oxide", "nominal_atomic_percent": {"Bi": 12.01, "O": 64.66, "Te": 9.19, "Zr": 14.13}, "how_its_cells_were_made": "The learned potential PET-MAD-S 1.6 cooled 6 melts of about 100 atoms (starting temperature 4000 to 4300 K) at 88 to 94 K/ps, with its pressure corrected to DFT's, to 45% of their starting temperature, and then to 300 K in a few ps. VASP, in r²SCAN+rVV10 without spin, then relaxed each glass's atoms and volume at 0 K. Springs kept the hot anions from pairing. So fast a quench leaves more disorder than a real glass has, and the composition may really crystallise or unmix.", "cells": 6, "density": {"method": "The volume that VASP's r²SCAN+rVV10 gave after the learned potential's quench.", "known_error": "It was 4% from the measured density (root mean square) in 45 oxide glasses and dense films.", "g_per_cm3": 6.32}, "thermal_conductivity": {"method": "Calculated by the harmonic theory of Allen and Feldman, in r²SCAN+rVV10 without spin, by our plane-wave PAW DFT code. That relaxed each cell's atoms again at its volume, to 0.003 eV/Å, and found its force constants by perturbation theory, at 500 eV and Γ. They were interpolated to 4×4×4 wavevectors, with the long-ranged forces of the Born charges. A mode's diffusivity sums its couplings to the others by the heat flux, and we gave that sum's delta function a Gaussian's standard deviation of 0.94 to 1 meV, which is four spacings of the lower half of the modes. The modes have Bose–Einstein statistics, and the structure is frozen at every temperature. Anharmonicity, the long free paths of sound waves, any electrons' heat and a film's interfaces are left out.", "known_error": "It usually reads low, and it failed its check on films. For about 55 bulk oxide glasses at room temperature, it gave a median 0.8 of the measured value, and 0.65 to 1.1 for eight in ten. About a quarter of those were measured as diffusivities, which we multiplied by our own heat capacities. For 19 oxide and nitride films the median was 0.8 too, but that range was 0.5 to 1.6, and it predicted the changes between one laboratory's films no better than assuming none. In–Zn and In–Ga–Zn oxides read 0.45 to 0.75, and no oxide of Hf or Zr could be checked. Other temperatures are nearly unchecked, and the cold values can be much lower still, as Si₃N₄'s was at 100 K.", "numerical_tests": "In tests on three to fourteen oxide cells each, other k-points, a higher cutoff or HSE06 moved the value at 300 K by under 2%. Twice the atoms moved Al₂O₃'s by 2%, and SiO₂'s by −1 ± 8%. VASP's force constants, with our own sum, agreed within 3% in two cells.", "at_300_k_w_per_m_k": 0.57, "its_standard_error_over_the_cells": 0.01, "by_cell_at_300_k_w_per_m_k": {"1": 0.582, "2": 0.554, "3": 0.605, "4": 0.525, "5": 0.567, "6": 0.584}, "thermal_diffusivity_at_300_k_mm2_per_s": 0.274, "by_temperature_w_per_m_k": {"100 K": 0.288, "150 K": 0.395, "200 K": 0.474, "250 K": 0.53, "300 K": 0.57, "400 K": 0.618, "500 K": 0.645, "600 K": 0.661}}, "minimum_thermal_conductivity": {"method": "Cahill and Pohl's formula, for comparison, with the speeds of sound from Voigt's averages of VASP's r²SCAN+rVV10 elastic constants. For those a learned potential proposed how the ions follow a strain.", "known_error": "For about 75 oxides and nitrides, the value at 300 K was a median 1.0 times the measured one, and 0.7 to 1.6 for eight in ten. Such cells' Young's moduli average about a fifth under the measured ones, so the speeds are probably a tenth low.", "longitudinal_and_transverse_speeds_km_per_s": [3.46, 1.98], "at_300_k_w_per_m_k": 0.62, "at_high_temperature_w_per_m_k": 0.66}, "thermodynamics": {"method": "Our harmonic sums over the same r²SCAN+rVV10 modes of our DFT code, at constant volume.", "known_error": "They weren't checked against measurements. They leave out anharmonicity, expansion, the glass transition and the configurational entropy.", "heat_capacity_j_per_g_k": {"100 K": 0.156, "150 K": 0.22, "200 K": 0.269, "250 K": 0.304, "300 K": 0.329, "400 K": 0.36, "500 K": 0.377, "600 K": 0.388}, "vibrational_entropy_at_300_k_j_per_k_and_mole_of_atoms": 23.6, "zero_point_energy_mev_per_atom": 60.3}, "vibrations": {"method": "Our sums over the same harmonic r²SCAN+rVV10 modes and Allen–Feldman diffusivities of our DFT code, with the cells pooled. A participation ratio is 1 where all atoms share a mode's energy equally.", "known_error": "They weren't checked against measurements. In four cells of various glasses, VASP's wavenumbers agreed within about 5 cm⁻¹ (root mean square). So small a cell describes the lowest band poorly, and overstates a localised mode's participation ratio.", "columns": ["per cent of the modes", "their mean diffusivity in mm²/s", "per cent of the conductivity at 300 K", "their mean participation ratio at Γ", "per cent of the infrared intensity at Γ, by the Born charges of every cell"], "by_wavenumber_per_cm": {"0 to 50": [4.4, 0.479, 9.7, 0.18, 0.4], "50 to 100": [11.2, 0.296, 15.2, 0.22, 1.6], "100 to 150": [9.7, 0.255, 11.1, 0.32, 2.6], "150 to 200": [9.3, 0.249, 10.0, 0.37, 4.3], "200 to 250": [8.7, 0.256, 9.3, 0.37, 7.2], "250 to 300": [7.7, 0.249, 7.7, 0.37, 10.7], "300 to 350": [7.1, 0.271, 7.3, 0.35, 13.0], "350 to 400": [7.2, 0.28, 7.1, 0.32, 13.5], "400 to 450": [6.8, 0.261, 5.9, 0.29, 10.4], "450 to 500": [5.9, 0.266, 4.8, 0.27, 9.3], "500 to 550": [4.8, 0.266, 3.6, 0.25, 7.2], "550 to 600": [4.3, 0.272, 3.0, 0.24, 6.8], "600 to 650": [3.7, 0.262, 2.2, 0.24, 4.9], "650 to 700": [3.5, 0.25, 1.8, 0.19, 3.7], "700 to 750": [2.9, 0.176, 0.9, 0.13, 2.6], "750 to 800": [2.1, 0.116, 0.4, 0.09, 1.6], "800 to 850": [0.4, 0.018, 0.0, 0.04, 0.3], "850 to 900": [0.1, 0.002, 0.0, 0.03, 0.0]}}, "dielectric_response": {"method": "Perturbation theory in r²SCAN+rVV10 by our DFT code, on a shifted 2×2×2 mesh, with the ions' part from the harmonic modes at Γ. One soft mode can dominate that part in a cell, so these are medians over every cell.", "known_error": "These weren't themselves checked against measurements. In 356 oxide cells both constants were a median 2% above those of a method in VASP, whose static constant erred by about 25% against measured oxides. That one was 1.6 to 1.8 times too high for five of nine films with much La or Zr, and only 0.4 to 0.6 of the four highest measured constants, those of Nb₂O₅, SrTa₂O₆, LaLuO₃ and a bismuth borate.", "electronic_dielectric_constant": 4.54, "static_dielectric_constant": 22.9, "mean_born_charges_e": {"Bi": 4.07, "O": -2.43, "Te": 3.96, "Zr": 5.09}}, "run_times": ["r²SCAN+rVV10 relaxation, perturbation theory with a field and Allen–Feldman sums in our DFT code, 6 runs (99 to 102 atoms): 677 to 936 s each on 16 vCPUs (AMD EPYC)."]}